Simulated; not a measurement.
{"formula": "AuZr4N3", "space_group": "P6_3/mmc", "property": "plasma frequency and Fermi velocity", "method": {"name": "r²SCAN", "program": "The DFT code and BoltzTraP2 26.3.1", "known_error": "In our tests on 28 metals, its plasma frequencies missed the measured ones by 13% in the median and were mostly too high, most of all in the magnets Fe and FeSn, at 1.7 and 2.6 times the measured."}, "notes": ["BoltzTraP2 interpolated the bands from 616 irreducible k-points. The sums over the Fermi surface are at 300 K, without spin–orbit coupling. The plasma frequency is Drude's, unscreened. All electrons are taken to have one mean free path λ, which isn't calculated. Correlations that make electrons heavier are left out."], "values": {"plasma_frequency_eV": 3.69, "rms_fermi_velocity_1e5_m_per_s": 4.5, "resistivity_times_mean_free_path_1e-16_ohm_m2": 17.9, "lowest_plasma_frequency_eV": 2.67, "highest_plasma_frequency_eV": 4.11, "resistivity_times_mean_free_path_along_best_axis_1e-16_ohm_m2": 14.7, "resistivity_times_mean_free_path_along_worst_axis_1e-16_ohm_m2": 32.3}, "structure": {"cell": {"a": 3.268, "c": 24.647}, "sites": [["Au", "2c", "1/3", "2/3", 0.25], ["Zr", "4e", 0, 0, 0.1582], ["Zr", "4f", "1/3", "2/3", 0.0547], ["N", "2a", 0, 0, 0], ["N", "4f", "1/3", "2/3", 0.6068]], "relaxed_in": "r²SCAN", "starting_structure": "a calculated one from the Open Quantum Materials Database"}, "ground_state": {"method": "r²SCAN", "program": "dft", "energy_above_hull_meV_per_atom": 74, "magnetic_order": "none"}, "notes_on_the_results": {"notes": ["The plasma frequency is 4.11 eV in the ab plane and 2.67 along c, with a root mean square of 3.69. On their own k-mesh, these sums have 0.37 states per eV and atom at the Fermi level.", "The resistivity times λ is 14.7 × 10⁻¹⁶ Ω m² in the ab plane and 32.3 along c, with a harmonic mean of 17.9."]}, "run_times": {"this_property": ["r²SCAN single point with band energies, 7 runs (16 atoms, 288 k-points): from 8 s (bands at 48 k-points) to 64 s (bands at 320 k-points) on 16 vCPUs, summing to 3.6 min.", "BoltzTraP2, band interpolation and Boltzmann transport, 4 runs (16 atoms, 8 bands): from 4 s (48 irreducible k-points) to 7 s (616 irreducible k-points) on 4 vCPUs (Intel Xeon), summing to 22 s.", "Together these used 60 vCPU-minutes."]}}